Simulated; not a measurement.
{"formula": "Y2Ni4RhSi3", "space_group": "P-4m2", "property": "electric field gradients and quadrupole couplings", "method": {"name": "r²SCAN", "program": "our DFT code", "known_error": "In our tests on 74 crystals, 83 quadrupole couplings of various elements lay typically 10% from the measured ones, and within 25% four times in five, though small ones can be far off."}, "notes": ["The gradients are for atoms at rest. Vzz is the tensor's principal value of largest size. A coupling is the size of eQVzz/h, for the isotope's tabulated quadrupole moment Q (Stone, IAEA, INDC(NDS)-0833, 2021). A site's number counts its element's sites in the structure's order."], "caution": "Some of these results are doubtful; see the notes after them.", "structure": {"cell": {"a": 3.903, "c": 9.814}, "sites": [["Y", "2g", 0, 0.5, 0.2482], ["Ni", "1a", 0, 0, 0], ["Ni", "1b", 0.5, 0.5, 0], ["Ni", "2g", 0, 0.5, 0.6449], ["Rh", "1c", 0.5, 0.5, 0.5], ["Si", "1d", 0, 0, 0.5], ["Si", "2g", 0, 0.5, 0.876]], "relaxed_in": "r²SCAN", "starting_structure": "a calculated one from the Alexandria database"}, "values": {"sites": {"Y": {"Vzz_1e21_V_per_m2": 1.73, "asymmetry": 0.79}, "Ni1": {"Vzz_1e21_V_per_m2": -0.74, "asymmetry": 0.0, "Vzz_axis": "along c", "isotope": "61Ni", "quadrupole_coupling_size_MHz": 2.9, "highest_NQR_line_MHz": 1.45}, "Ni2": {"Vzz_1e21_V_per_m2": -0.36, "asymmetry": 0.0, "Vzz_axis": "along c", "isotope": "61Ni", "quadrupole_coupling_size_MHz": 1.41, "highest_NQR_line_MHz": 0.705}, "Ni3": {"Vzz_1e21_V_per_m2": 0.88, "asymmetry": 0.66, "Vzz_axis": "at right angles to c", "isotope": "61Ni", "quadrupole_coupling_size_MHz": 3.45, "highest_NQR_line_MHz": 1.85}, "Rh": {"Vzz_1e21_V_per_m2": -0.97, "asymmetry": 0.0}, "Si1": {"Vzz_1e21_V_per_m2": -0.76, "asymmetry": 0.0}, "Si2": {"Vzz_1e21_V_per_m2": -0.46, "asymmetry": 0.67}}}, "ground_state": {"method": "r²SCAN", "program": "our DFT code", "energy_above_hull_meV_per_atom": 100, "magnetic_order": "none"}, "notes_on_the_results": {"notes": ["By Löwdin's projections, Ni1's d orbitals hold 8.88 electrons, and dxy + dx²−y² − (dxz + dyz)/2 − dz² is −0.03, with z along the axis of Vzz; Ni2's d orbitals hold 8.88 electrons, and dxy + dx²−y² − (dxz + dyz)/2 − dz² is −0.02, with z along the axis of Vzz; Ni3's d orbitals hold 8.85 electrons, and dxy + dx²−y² − (dxz + dyz)/2 − dz² is −0.03, with z along the axis of Vzz. These counts move charge from anions to cations, so they compare only between sites with like neighbours, and to about 0.03 electron. A positive imbalance makes Vzz more positive, but uneven p orbitals, which aren't counted, often outweigh it.", "The gradient at Ni1, Ni2 and Ni3 is less sure than the known error says. In our repeats of gradients over 0.3 × 10²¹ V/m² that passed our other checks, our DFT code's and VASP's sizes differed by over a quarter at 17 of 48 sites of Ni and 12 of 44 of Ir, against 4% of all others.", "At Y, Rh, Si1 and Si2, a coarser mesh of k-points may change the gradient by up to a quarter, or by 0.04 × 10²¹ V/m² where it is small."]}, "run_times": {"this_property": ["Our DFT code, r²SCAN single point with electric field gradients (10 atoms, 2,700 k-points): 45 s on 16 vCPUs (Intel Xeon).", "Our DFT code, r²SCAN single point with electric field gradients (10 atoms, 1,280 k-points): 1.7 min on 4 vCPUs (Intel Xeon).", "Our DFT code, r²SCAN single point (10 atoms, 588 k-points): 68 s on 4 vCPUs (Intel Xeon).", "Together these used 23 vCPU-minutes."]}}